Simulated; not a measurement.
{"formula": "CaNi4In6", "space_group": "I-42m", "property": "plasma frequency and Fermi velocity", "method": {"name": "r²SCAN", "program": "The DFT code and BoltzTraP2 26.3.1", "known_error": "In our tests on 28 metals, its plasma frequencies missed the measured ones by 13% in the median and were mostly too high, most of all in the magnets Fe and FeSn, at 1.7 and 2.6 times the measured."}, "notes": ["BoltzTraP2 interpolated the bands from 244 irreducible k-points. The sums over the Fermi surface are at 300 K, without spin–orbit coupling. The plasma frequency is Drude's, unscreened. All electrons are taken to have one mean free path λ, which isn't calculated. Correlations that make electrons heavier are left out."], "values": {"plasma_frequency_eV": 2.29, "rms_fermi_velocity_1e5_m_per_s": 2.78, "resistivity_times_mean_free_path_1e-16_ohm_m2": 27.4, "lowest_plasma_frequency_eV": 2.19, "highest_plasma_frequency_eV": 2.34, "resistivity_times_mean_free_path_along_best_axis_1e-16_ohm_m2": 26.7, "resistivity_times_mean_free_path_along_worst_axis_1e-16_ohm_m2": 29.1}, "structure": {"cell": {"a": 6.654, "c": 9.547}, "sites": [["Ca", "2a", 0, 0, 0], ["Ni", "8i", 0.1591, 0.1591, 0.4291], ["In", "4c", 0, 0.5, 0], ["In", "8i", 0.1817, 0.1817, 0.7116]], "relaxed_in": "r²SCAN", "starting_structure": "a calculated one from the Alexandria database"}, "ground_state": {"method": "r²SCAN", "program": "dft", "energy_above_hull_meV_per_atom": 20, "magnetic_order": "none"}, "notes_on_the_results": {"notes": ["The plasma frequency is 2.34 eV in the ab plane and 2.19 along c, with a root mean square of 2.29. On their own k-mesh, these sums have 0.50 states per eV and atom at the Fermi level.", "The resistivity times λ is 26.7 × 10⁻¹⁶ Ω m² in the ab plane and 29.1 along c, with a harmonic mean of 27.4."]}, "run_times": {"this_property": ["r²SCAN single point with band energies (11 atoms, 200 k-points, bands at 40 k-points): 30 s on 4 vCPUs (AMD EPYC).", "r²SCAN single point with band energies, 4 runs (11 atoms, 200 k-points): from 15 s (bands at 102 k-points) to 31 s (bands at 244 k-points) on 16 vCPUs (AMD EPYC), summing to 1.8 min.", "BoltzTraP2, band interpolation and Boltzmann transport, 3 runs (11 atoms, 8 bands): from 3 s (40 irreducible k-points) to 4 s (244 irreducible k-points) on 4 vCPUs (AMD EPYC), summing to 10 s.", "Together these used 31 vCPU-minutes."]}}